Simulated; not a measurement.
{"material": "amorphous La₀.₉Ti₀.₁O₁.₅₅ on SiGe", "family": "amorphous insulators on silicon, germanium and other cubic channels", "design": {"channel": "SiGe", "host": "La", "guest": "Ti", "share": 0.1, "nitrogen": 0}, "what": "one cell of amorphous La₀.₉Ti₀.₁O₁.₅₅", "formula": "La32Ti4O56", "method": "Quenched from the melt with the learned potential PET-MAD, which also gave the vibrations, and relaxed with its cell in r²SCAN (our DFT code). The gap with vibrations is from one snapshot, so its difference from the gap at rest is noisy. A gap is at Γ. It passes over one filled level for every 20 anions, and up to as many empty ones that are spread over fewer than ten atoms. The optical permittivity is from r²SCAN in VASP.", "check_against_measurements": {"summary": "This method failed its check, against internal photoemission from one group on 12 channels and photoemission from seven groups on silicon. Between channels, a change in the insulator's conduction edge over the channel's valence edge was 0.68 eV off (root mean square), where 0.5 was allowed and predicting no change gives 0.70. A change of insulator was 0.69 eV off for electrons, against 0.64, and 0.87 for holes, against 0.92. Without silica, both were about twice as far off as predicting no change. Against internal photoemission, the conduction edges of insulators other than silica lay 0.5 eV too low on silicon, on average, and 0.5 eV too high on germanium. Barriers for holes were 0.7 eV too high on average, and Al₂O₃'s and HfO₂'s on silicon 0.9 to 2.3 eV too high. Nine of the alloy channels weren't compared, SiGe among them. The channel's gap, which the barrier for electrons subtracts, is unchecked, as are the density, the permittivity and the bonds.", "properties": {}}, "caveats": ["By our own rule, a cell is partly crystallised if its cations' strongest Bragg peak is over half a perfect crystal's. Glassy ones have 0.15 to 0.4 of it, and some lie between.", "The hybrid's gaps of these glasses can miss those of real films by about 2 eV either way. Silica's is 9.9 eV against a measured 8.9 (Afanas'ev and Stesmans, 2000)."], "quench_ps": 13.8, "partly_crystallised": false, "density_g_cm3": 5.676, "optical_permittivity_zz": 4.127, "gap_ev": {"r2scan": 3.695, "hse06": 4.67, "dielectric_dependent_pbe0": 5.35, "dielectric_dependent_pbe0_with_vibrations": 4.93}, "cations": {"La": {"anions_around": 6.312, "median_bond_angstrom": 2.457}, "Ti": {"anions_around": 4.25, "median_bond_angstrom": 1.826}}, "largest_force_left_ev_angstrom": 0.044, "structure_from_learned_potential": {"lattice_angstrom": [[11.71, 0.0, 0.0], [0.0, 11.71, 0.0], [0.0, 0.0, 11.71]], "sites_fractional": [["O", 0.7021, 0.6859, 0.0292], ["La", 0.733, 0.887, 0.0266], ["O", 0.7202, 0.8641, 0.229], ["O", 0.1548, 0.8482, 0.2853], ["O", 0.1124, 0.2727, 0.5176], ["O", 0.302, 0.528, 0.5567], ["O", 0.3298, 0.6721, 0.7535], ["La", 0.783, 0.6577, 0.213], ["La", 0.8772, 0.6454, 0.8967], ["La", 0.4866, 0.1502, 0.433], ["O", 0.7667, 0.8101, 0.827], ["O", 0.9376, 0.9661, 0.0171], ["Ti", 0.2758, 0.0491, 0.9161], ["La", 0.0435, 0.5161, 0.1973], ["O", 0.3369, 0.0241, 0.512], ["O", 0.7082, 0.5234, 0.8506], ["O", 0.8756, 0.4792, 0.2968], ["La", 0.0773, 0.8253, 0.1088], ["O", 0.0206, 0.1786, 0.7304], ["La", 0.2757, 0.6829, 0.3448], ["Ti", 0.9761, 0.0984, 0.0901], ["O", 0.6918, 0.0729, 0.9587], ["O", 0.2117, 0.1939, 0.9187], ["O", 0.2043, 0.6731, 0.1265], ["O", 0.1384, 0.5496, 0.3661], ["La", 0.4026, 0.8279, 0.0819], ["O", 0.8547, 0.9539, 0.4944], ["O", 0.1909, 0.7768, 0.5338], ["La", 0.2611, 0.0103, 0.3219], ["O", 0.5431, 0.8483, 0.7078], ["La", 0.9232, 0.3127, 0.6043], ["La", 0.592, 0.2068, 0.0764], ["La", 0.0168, 0.8502, 0.4494], ["O", 0.4311, 0.7259, 0.4737], ["O", 0.8803, 0.1278, 0.2047], ["O", 0.2633, 0.4401, 0.7923], ["La", 0.4029, 0.3017, 0.8634], ["O", 0.4632, 0.2007, 0.7069], ["La", 0.533, 0.5418, 0.4772], ["O", 0.5018, 0.4849, 0.6981], ["O", 0.1029, 0.0418, 0.4562], ["La", 0.857, 0.591, 0.491], ["O", 0.9394, 0.7358, 0.6043], ["O", 0.6048, 0.9854, 0.4592], ["La", 0.4997, 0.5218, 0.1533], ["O", 0.5433, 0.8679, 0.9547], ["La", 0.853, 0.1019, 0.8297], ["O", 0.4178, 0.102, 0.9588], ["O", 0.1128, 0.0975, 0.1705], ["O", 0.6843, 0.7003, 0.5009], ["O", 0.8507, 0.2207, 0.4334], ["La", 0.2391, 0.5916, 0.9493], ["La", 0.7266, 0.3524, 0.3382], ["O", 0.6357, 0.5356, 0.304], ["O", 0.5469, 0.3298, 0.4802], ["O", 0.2334, 0.931, 0.0102], ["O", 0.7074, 0.08, 0.7051], ["La", 0.5459, 0.0258, 0.8064], ["Ti", 0.7484, 0.3957, 0.9235], ["O", 0.4351, 0.6324, 0.9871], ["O", 0.32, 0.2077, 0.3158], ["La", 0.0495, 0.3427, 0.8776], ["O", 0.0768, 0.6534, 0.8546], ["La", 0.5754, 0.6915, 0.854], ["O", 0.4296, 0.9438, 0.2488], ["La", 0.559, 0.8216, 0.3535], ["Ti", 0.354, 0.5291, 0.6982], ["O", 0.3887, 0.4999, 0.3209], ["La", 0.1081, 0.641, 0.6583], ["O", 0.7522, 0.4234, 0.5387], ["La", 0.7621, 0.0367, 0.3476], ["La", 0.7373, 0.8615, 0.6218], ["O", 0.4561, 0.7061, 0.222], ["O", 0.4251, 0.3379, 0.068], ["La", 0.2483, 0.3901, 0.4141], ["O", 0.1206, 0.3393, 0.2577], ["O", 0.8984, 0.4501, 0.9564], ["O", 0.9586, 0.2051, 0.9823], ["O", 0.2911, 0.9977, 0.7718], ["O", 0.6025, 0.3028, 0.8818], ["La", 0.1817, 0.116, 0.6196], ["O", 0.156, 0.4231, 0.0295], ["O", 0.9231, 0.7149, 0.3389], ["O", 0.9888, 0.4889, 0.6341], ["La", 0.0248, 0.1917, 0.3487], ["La", 0.3614, 0.8453, 0.6182], ["La", 0.6315, 0.3109, 0.6745], ["O", 0.694, 0.3773, 0.0774], ["O", 0.6233, 0.1818, 0.2781], ["O", 0.8171, 0.3017, 0.7954], ["O", 0.9432, 0.6806, 0.0855], ["La", 0.2462, 0.265, 0.1265]]}, "structure_after_r2scan": {"lattice_angstrom": [[12.066, 0.004, 0.099], [0.004, 11.695, 0.08], [0.099, 0.08, 11.471]], "sites_fractional": [["O", 0.6535, 0.6594, 0.052], ["La", 0.7425, 0.8639, 0.0308], ["O", 0.7068, 0.9001, 0.2205], ["O", 0.1537, 0.8555, 0.2828], ["O", 0.1143, 0.278, 0.5263], ["O", 0.32, 0.5197, 0.5633], ["O", 0.3222, 0.6766, 0.7473], ["La", 0.7981, 0.5693, 0.1321], ["La", 0.8965, 0.6339, 0.8319], ["La", 0.4883, 0.1527, 0.4604], ["O", 0.7555, 0.7738, 0.8114], ["O", 0.9403, 0.974, 0.0224], ["Ti", 0.2658, 0.0466, 0.919], ["La", 0.0603, 0.5209, 0.2276], ["O", 0.3292, 0.0338, 0.5152], ["O", 0.7063, 0.5116, 0.8372], ["O", 0.8853, 0.46, 0.2965], ["La", 0.0526, 0.8121, 0.1133], ["O", 0.0112, 0.1771, 0.7357], ["La", 0.278, 0.6923, 0.3418], ["Ti", 0.9814, 0.1033, 0.0979], ["O", 0.694, 0.0694, 0.9699], ["O", 0.2131, 0.1967, 0.9233], ["O", 0.182, 0.6662, 0.1324], ["O", 0.145, 0.554, 0.4048], ["La", 0.4013, 0.8421, 0.0727], ["O", 0.8472, 0.909, 0.4738], ["O", 0.1888, 0.7818, 0.5361], ["La", 0.2579, 0.0194, 0.3216], ["O", 0.5328, 0.8524, 0.7129], ["La", 0.9275, 0.3263, 0.6154], ["La", 0.5939, 0.2048, 0.0874], ["La", 0.0225, 0.8401, 0.4413], ["O", 0.4231, 0.7403, 0.4675], ["O", 0.8905, 0.1267, 0.2192], ["O", 0.2908, 0.4416, 0.8064], ["La", 0.407, 0.2861, 0.8631], ["O", 0.4855, 0.2053, 0.6938], ["La", 0.5257, 0.5565, 0.4649], ["O", 0.5173, 0.519, 0.6961], ["O", 0.0881, 0.0399, 0.4558], ["La", 0.8311, 0.6159, 0.4416], ["O", 0.9484, 0.6874, 0.5849], ["O", 0.6, 0.9865, 0.466], ["La", 0.5019, 0.5363, 0.143], ["O", 0.5552, 0.8661, 0.9585], ["La", 0.8547, 0.1, 0.8423], ["O", 0.409, 0.0844, 0.9587], ["O", 0.1159, 0.1171, 0.1751], ["O", 0.6657, 0.7067, 0.4857], ["O", 0.8487, 0.2192, 0.4504], ["La", 0.2315, 0.6, 0.9461], ["La", 0.7245, 0.3497, 0.3529], ["O", 0.6484, 0.5376, 0.2977], ["O", 0.5589, 0.3462, 0.4856], ["O", 0.2229, 0.9287, 0.0143], ["O", 0.7252, 0.0384, 0.7165], ["La", 0.5589, 0.0246, 0.8177], ["Ti", 0.748, 0.3909, 0.9208], ["O", 0.4199, 0.64, 0.9813], ["O", 0.3327, 0.2129, 0.3241], ["La", 0.0524, 0.347, 0.8887], ["O", 0.0868, 0.6657, 0.8347], ["La", 0.5763, 0.6865, 0.8535], ["O", 0.4188, 0.9479, 0.2445], ["La", 0.5585, 0.8304, 0.3371], ["Ti", 0.3682, 0.5372, 0.7067], ["O", 0.3869, 0.5061, 0.318], ["La", 0.1233, 0.6155, 0.632], ["O", 0.7724, 0.4429, 0.5437], ["La", 0.7624, 0.0408, 0.3548], ["La", 0.7171, 0.8602, 0.6186], ["O", 0.4459, 0.7133, 0.2178], ["O", 0.4306, 0.3317, 0.065], ["La", 0.2635, 0.3836, 0.4242], ["O", 0.1374, 0.3471, 0.2759], ["O", 0.8852, 0.4634, 0.9655], ["O", 0.9504, 0.2123, 0.9934], ["O", 0.2734, 0.0006, 0.7702], ["O", 0.6042, 0.2995, 0.8876], ["La", 0.1631, 0.1092, 0.6247], ["O", 0.1542, 0.4295, 0.039], ["O", 0.9524, 0.704, 0.2839], ["O", 0.0124, 0.462, 0.7232], ["La", 0.0209, 0.2039, 0.3563], ["La", 0.3572, 0.8523, 0.6218], ["La", 0.6347, 0.35, 0.6784], ["O", 0.6972, 0.3827, 0.0834], ["O", 0.6252, 0.1858, 0.2898], ["O", 0.8116, 0.2999, 0.7966], ["O", 0.8976, 0.7154, 0.0273], ["La", 0.2529, 0.2752, 0.1312]]}, "run_times": ["r²SCAN and HSE06 on the channel's crystal in our DFT code (8 atoms): 40 s on 16 vCPUs (AMD EPYC).", "melt, quench and vibrations of the glass with PET-MAD, 6 runs (92 atoms): 1,781 to 1,910 s each on 4 vCPUs (AMD EPYC).", "r²SCAN relaxation of the glass in our DFT code, 6 runs (92 atoms): 167 to 620 s each on 16 vCPUs (AMD EPYC).", "levels of the glass in our DFT code, once with HSE06 and twice with dielectric-dependent PBE0, 6 runs (92 atoms): 241 to 458 s each on 16 vCPUs (AMD EPYC, Intel Xeon).", "melt and quench of the insulator on the channel with PET-MAD, 10 runs (211 atoms): 438 to 1,113 s each on 16 vCPUs (AMD EPYC, Intel Xeon).", "r²SCAN relaxation of the stack in our DFT code, 10 runs (211 atoms): 295 to 968 s each on 16 vCPUs (Intel Xeon)."]}